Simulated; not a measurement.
{"formula": "RbCoOSe", "space_group": "P2_1", "property": "Bader charges", "method": {"name": "r²SCAN+rVV10, with Bader's analysis of the density", "program": "our DFT code", "known_error": "In our tests on over 100 crystals, our DFT code's and VASP's mean charges of an element differed by 0.01 e in the median, and by about 0.3 e at most, in perchlorates, where our DFT code's match a calculation with all the electrons."}, "notes": ["Sites are numbered by element in the order of the structure's list, and are given only where an element's atoms differ by 0.05 e or more.", "A Bader charge is not an oxidation state: in a salt it's usually smaller, and in an alloy it also counts how the atoms share the space.", "Our own script averages the atoms' charges, and gives any maximum of the density on a bond between two like atoms of a non-metal or metalloid to those atoms.", "The remaining notes are on the crystal's structure and ground state.", "Without a U, the gap in r²SCAN+rVV10 of a compound with moments on an open d shell can be several times too narrow.", "r²SCAN+rVV10 can choose the wrong magnetic order, or give one to a crystal that really has none."], "caution": "The crystal's structure or ground state is in some doubt; see the notes after the results.", "structure": {"cell": {"a": 5.335, "b": 5.309, "c": 13.708, "beta": 100.19}, "sites": [["Rb", "2a", 0.2262, 0, 0.1068], ["Rb", "2a", 0.2588, 0.5022, 0.7045], ["Co", "2a", 0.001, 0.5075, 0.4484], ["Co", "2a", 0.5103, 0.0012, 0.5134], ["O", "2a", 0.2463, 0.7552, 0.5259], ["O", "2a", 0.2643, 0.2538, 0.528], ["Se", "2a", 0.1698, 0.4957, 0.2954], ["Se", "2a", 0.1732, 0.0013, 0.8576]], "relaxed_in": "r²SCAN+rVV10", "starting_structure": "a calculated one from the Open Quantum Materials Database"}, "values": {"mean_charges_e": {"Rb": 0.81, "Co": 1.21, "O": -1.24, "Se": -0.78}, "charges_of_unlike_sites_e": {"Se1": -0.66, "Se2": -0.9}, "mean_basin_volumes_Å3": {"Rb": 28.8, "Co": 11.3, "O": 12.6, "Se": 41.6}}, "ground_state": {"method": "r²SCAN+rVV10", "program": "our DFT code", "energy_above_hull_meV_per_atom": 209, "magnetic_order": "antiferromagnetic"}, "notes_on_the_results": {"notes": ["The remaining notes are on the crystal's structure and ground state.", "Started from a learned potential's guess instead, DFT relaxes the crystal into another form, with space group P2_1 and 22.48 Å³ per atom, which is 24 meV per atom lower, and which the energy above the hull doesn't count."]}, "run_times": {"this_property": ["Our DFT code, r²SCAN+rVV10 single point with Bader charges (16 atoms, 112 k-points, spin-polarised): 7.6 min on 16 vCPUs (Intel Xeon)."]}}